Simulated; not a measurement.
{"material": "Ge/ZnS₀.₃₁₂₅Se₀.₆₈₇₅ on Ge(110)", "family": "junctions between semiconductors of different families", "design": {"substrate": "Ge", "face": "110", "first": "Ge", "second": "ZnS0.3125Se0.6875"}, "junction": "Ge/ZnS₀.₃₁₂₅Se₀.₆₈₇₅ on Ge(110)", "substrate": "Ge", "face": "110", "method": "VASP. Each layer is strained to the substrate's lattice and relaxed in r²SCAN+rVV10. Its band edges are HSE06's, plus the shift that spin–orbit coupling gives the valence edge in r²SCAN. A superlattice of the two, relaxed in r²SCAN, lines them up. An alloy's conduction edge is the centre of its lowest unfolded valley. Its valence edge comes from the centre of its cell's three top levels, split again by the standard three-band formula, with its parents' calculated splitting under this strain and the cell's own strength of spin–orbit coupling.", "check_against_measurements": {"summary": "Against 14 measured junctions between families, the barrier for holes missed by 0.38 eV on average and by up to 0.75. Ten have germanium or its tin alloy as one side, six of them from one laboratory, and all ten steps came out too large in size. Only two join a III–V to a II–VI, and both came out about 0.2 eV too small. The other two, with silicon and copper chloride, came out 0.6 eV too small, and silicon-rich layers were left out of these rules after that was seen. Ten were measured on (001), where the offset depends on the interface's make-up, and all were calculated on (110). Barriers for electrons missed by 0.34 on average, their changes were no better than predicting none, and the gaps weren't scored.", "properties": {"barrier for holes": {"bar": "missed, with values 0.38 eV off on average against a bar of 0.34, though its error in a change is 0.17 where predicting no change has 0.49", "least_change_taken_as_resolved": "0.65 eV"}}, "failed": {"barrier for electrons": "an error in a change of 0.34 eV, against a bar of 0.17 and 0.33 for predicting no change"}}, "limits": "The atoms are at rest and the interfaces abrupt. Each layer is taken as coherent and uniform, whether or not it could be grown so. This method's gaps are mostly too small, by up to about 0.3 eV in cubic III–V compounds, 0.5 in cubic II–VI ones and 0.9 in ZnO, so it can close a narrow gap that is really open. Real interfaces between families mix and dope each other, which is left out. Against the centre of the top levels in cells of 256 atoms, in r²SCAN without spin–orbit coupling, an alloy's valence edge was mostly within 0.04 eV, but up to 0.12 too low in alloys of very unlike anions, whose highest, partly localised level lay up to 0.18 above it. The small cell also mixes the valleys, so the conduction edge can lie 0.3 eV above the cell's lowest level, and is then uncertain by about 0.1.", "definition": "A barrier is the step in energy that a carrier meets in passing from the first layer into the second, as the mean of the superlattice's two interfaces. For electrons it is the second layer's conduction edge less the first's, and for holes the first layer's valence edge less the second's.", "barriers_eV": {"HSE06": {"electrons": 0.018, "holes": 1.616}, "HSE06 with spin–orbit coupling": {"electrons": 0.018, "holes": 1.647}}, "alignment_as_calculated": "of type I, with both carriers in the first layer, though its smaller barrier is near enough to zero for the method's error to change the type", "first_layer": {"material": "Ge", "cell": "four atoms", "unstrained_a_by_Vegards_law_A": 5.65, "mean_strain_in_plane_percent": 0.0, "strain_along_growth_axis_percent": -0.0, "mean_tensile_stress_in_plane_GPa": -0.1, "mean_bond_lengths_A": {"Ge–Ge": 2.447}, "band_gap_eV": {"HSE06": 0.812, "HSE06 with spin–orbit coupling": 0.716}, "HSE06_valleys_above_conduction_edge_eV": {"L": [-0.0, -0.0, 0.0, 0.0], "Γ": [0.09], "Δ": [0.24, 0.24, 0.24], "X": [0.44, 0.44, 0.44]}, "r2SCAN_splitting_of_top_two_valence_bands_eV": 0.0, "structure_before_relaxing": {"cell_A": [[3.995, 0.0, 0.0], [0.0, 5.65, 0.0], [0.0, 0.0, 3.995]], "symbols": ["Ge", "Ge", "Ge", "Ge"], "positions_A": [[0.0, 0.0, 0.999], [0.0, 1.412, 2.996], [1.998, 2.825, 2.996], [1.998, 4.238, 0.999]]}, "structure_after_relaxing": {"cell_A": [[3.995, 0.0, 0.0], [0.0, 5.65, 0.0], [0.0, 0.0, 3.995]], "symbols": ["Ge", "Ge", "Ge", "Ge"], "positions_A": [[0.0, 0.0, 0.999], [0.0, 1.412, 2.996], [1.998, 2.825, 2.996], [1.998, 4.238, 0.999]]}}, "second_layer": {"material": "ZnS0.3125Se0.6875", "cell": "one special quasirandom structure of 32 atoms", "unstrained_a_by_Vegards_law_A": 5.561, "mean_strain_in_plane_percent": 1.6, "strain_along_growth_axis_percent": -1.17, "mean_tensile_stress_in_plane_GPa": 2.1, "mean_bond_lengths_A": {"Zn–S": 2.364, "Zn–Se": 2.454}, "band_gap_eV": {"HSE06": 2.447, "HSE06 with spin–orbit coupling": 2.382}, "HSE06_valleys_above_conduction_edge_eV": {"Γ": [0.0], "L": [1.17, 1.17, 1.37, 1.37], "X": [1.38, 1.38, 1.38], "Δ": [1.51, 1.51, 1.5]}, "splitting_of_top_two_valence_bands_from_its_parents_under_this_strain_eV": 0.121, "small_cells_own_highest_level_above_the_valence_edge_eV": 0.013, "structure_before_relaxing": {"cell_A": [[7.99, 0.0, 0.0], [0.0, 11.3, 0.0], [0.0, 0.0, 7.79]], "symbols": ["Zn", "S", "Zn", "S", "Zn", "Se", "Zn", "Se", "Zn", "Se", "Zn", "Se", "Zn", "Se", "Zn", "Se", "Zn", "Se", "Zn", "S", "Zn", "Se", "Zn", "S", "Zn", "S", "Zn", "Se", "Zn", "Se", "Zn", "Se"], "positions_A": [[0.0, 0.0, 0.974], [0.0, 1.412, 2.921], [1.998, 2.825, 2.921], [1.998, 4.238, 0.974], [0.0, 0.0, 4.869], [0.0, 1.412, 6.816], [1.998, 2.825, 6.816], [1.998, 4.238, 4.869], [0.0, 5.65, 0.974], [0.0, 7.062, 2.921], [1.998, 8.475, 2.921], [1.998, 9.888, 0.974], [0.0, 5.65, 4.869], [0.0, 7.062, 6.816], [1.998, 8.475, 6.816], [1.998, 9.888, 4.869], [3.995, 0.0, 0.974], [3.995, 1.412, 2.921], [5.993, 2.825, 2.921], [5.993, 4.238, 0.974], [3.995, 0.0, 4.869], [3.995, 1.412, 6.816], [5.993, 2.825, 6.816], [5.993, 4.238, 4.869], [3.995, 5.65, 0.974], [3.995, 7.062, 2.921], [5.993, 8.475, 2.921], [5.993, 9.888, 0.974], [3.995, 5.65, 4.869], [3.995, 7.062, 6.816], [5.993, 8.475, 6.816], [5.993, 9.888, 4.869]]}, "structure_after_relaxing": {"cell_A": [[7.99, 0.0, 0.0], [0.0, 11.3, 0.0], [0.0, 0.0, 7.773]], "symbols": ["Zn", "S", "Zn", "S", "Zn", "Se", "Zn", "Se", "Zn", "Se", "Zn", "Se", "Zn", "Se", "Zn", "Se", "Zn", "Se", "Zn", "S", "Zn", "Se", "Zn", "S", "Zn", "S", "Zn", "Se", "Zn", "Se", "Zn", "Se"], "positions_A": [[-0.009, 0.052, 1.042], [-0.014, 1.482, 2.905], [1.932, 2.819, 2.857], [1.999, 4.254, 0.996], [-0.002, 0.061, 4.785], [-0.011, 1.474, 6.808], [2.004, 2.882, 6.869], [2.001, 4.252, 4.842], [-0.003, 5.528, 0.98], [-0.006, 7.03, 2.904], [2.069, 8.374, 2.914], [1.994, 9.9, 0.993], [-0.065, 5.578, 4.853], [-0.008, 7.021, 6.815], [1.992, 8.445, 6.799], [1.993, 9.899, 4.834], [4.005, 0.003, 0.977], [4.003, 1.486, 2.907], [6.05, 2.872, 2.908], [5.991, 4.25, 0.991], [3.993, 0.017, 4.853], [4.008, 1.478, 6.81], [5.987, 2.935, 6.806], [5.99, 4.243, 4.837], [3.999, 5.57, 1.036], [4.007, 7.014, 2.901], [5.928, 8.386, 2.906], [5.999, 9.9, 0.994], [4.06, 5.62, 4.79], [4.004, 7.019, 6.811], [5.999, 8.456, 6.808], [5.995, 9.9, 4.835]]}}, "superlattice_before_relaxing": {"cell_A": [[7.99, 0.0, 0.0], [0.0, 11.3, 0.0], [0.0, 0.0, 31.526]], "symbols": ["Ge", "Ge", "Ge", "Ge", "Ge", "Ge", "Ge", "Ge", "Ge", "Ge", "Ge", "Ge", "Ge", "Ge", "Ge", "Ge", "Ge", "Ge", "Ge", "Ge", "Ge", "Ge", "Ge", "Ge", "Ge", "Ge", "Ge", "Ge", "Ge", "Ge", "Ge", "Ge", "Ge", "Ge", "Ge", "Ge", "Ge", "Ge", "Ge", "Ge", "Ge", "Ge", "Ge", "Ge", "Ge", "Ge", "Ge", "Ge", "Ge", "Ge", "Ge", "Ge", "Ge", "Ge", "Ge", "Ge", "Ge", "Ge", "Ge", "Ge", "Ge", "Ge", "Ge", "Ge", "Zn", "S", "Zn", "S", "Zn", "Se", "Zn", "Se", "Zn", "Se", "Zn", "Se", "Zn", "Se", "Zn", "Se", "Zn", "Se", "Zn", "S", "Zn", "Se", "Zn", "S", "Zn", "S", "Zn", "Se", "Zn", "Se", "Zn", "Se", "Zn", "S", "Zn", "S", "Zn", "Se", "Zn", "Se", "Zn", "Se", "Zn", "Se", "Zn", "Se", "Zn", "Se", "Zn", "Se", "Zn", "S", "Zn", "Se", "Zn", "S", "Zn", "S", "Zn", "Se", "Zn", "Se", "Zn", "Se"], "positions_A": [[7.99, 0.0, 0.999], [7.99, 1.412, 2.996], [1.998, 2.825, 2.996], [1.998, 4.238, 0.999], [7.99, 0.0, 4.994], [7.99, 1.412, 6.992], [1.998, 2.825, 6.992], [1.998, 4.238, 4.994], [7.99, 0.0, 8.989], [7.99, 1.412, 10.987], [1.998, 2.825, 10.987], [1.998, 4.238, 8.989], [7.99, 0.0, 12.984], [7.99, 1.412, 14.982], [1.998, 2.825, 14.982], [1.998, 4.238, 12.984], [7.99, 5.65, 0.999], [7.99, 7.062, 2.996], [1.998, 8.475, 2.996], [1.998, 9.888, 0.999], [7.99, 5.65, 4.994], [7.99, 7.062, 6.992], [1.998, 8.475, 6.992], [1.998, 9.888, 4.994], [7.99, 5.65, 8.989], [7.99, 7.062, 10.987], [1.998, 8.475, 10.987], [1.998, 9.888, 8.989], [7.99, 5.65, 12.984], [7.99, 7.062, 14.982], [1.998, 8.475, 14.982], [1.998, 9.888, 12.984], [3.995, 0.0, 0.999], [3.995, 1.412, 2.996], [5.993, 2.825, 2.996], [5.993, 4.238, 0.999], [3.995, 0.0, 4.994], [3.995, 1.412, 6.992], [5.993, 2.825, 6.992], [5.993, 4.238, 4.994], [3.995, 0.0, 8.989], [3.995, 1.412, 10.987], [5.993, 2.825, 10.987], [5.993, 4.238, 8.989], [3.995, 0.0, 12.984], [3.995, 1.412, 14.982], [5.993, 2.825, 14.982], [5.993, 4.238, 12.984], [3.995, 5.65, 0.999], [3.995, 7.062, 2.996], [5.993, 8.475, 2.996], [5.993, 9.888, 0.999], [3.995, 5.65, 4.994], [3.995, 7.062, 6.992], [5.993, 8.475, 6.992], [5.993, 9.888, 4.994], [3.995, 5.65, 8.989], [3.995, 7.062, 10.987], [5.993, 8.475, 10.987], [5.993, 9.888, 8.989], [3.995, 5.65, 12.984], [3.995, 7.062, 14.982], [5.993, 8.475, 14.982], [5.993, 9.888, 12.984], [7.981, 0.052, 17.023], [7.976, 1.482, 18.886], [1.932, 2.819, 18.837], [1.999, 4.254, 16.977], [7.988, 0.061, 20.765], [7.979, 1.474, 22.789], [2.004, 2.882, 22.85], [2.001, 4.252, 20.822], [7.988, 5.528, 16.96], [7.984, 7.03, 18.884], [2.069, 8.374, 18.894], [1.994, 9.9, 16.974], [7.925, 5.578, 20.834], [7.982, 7.021, 22.795], [1.992, 8.445, 22.78], [1.993, 9.899, 20.815], [4.005, 0.003, 16.957], [4.003, 1.486, 18.887], [6.05, 2.872, 18.889], [5.991, 4.25, 16.972], [3.993, 0.017, 20.834], [4.008, 1.478, 22.791], [5.987, 2.935, 22.786], [5.99, 4.243, 20.818], [3.999, 5.57, 17.016], [4.007, 7.014, 18.882], [5.928, 8.386, 18.886], [5.999, 9.9, 16.974], [4.06, 5.62, 20.77], [4.004, 7.019, 22.791], [5.999, 8.456, 22.789], [5.995, 9.9, 20.816], [7.981, 0.052, 24.795], [7.976, 1.482, 26.659], [1.932, 2.819, 26.61], [1.999, 4.254, 24.75], [7.988, 0.061, 28.538], [7.979, 1.474, 30.562], [2.004, 2.882, 30.623], [2.001, 4.252, 28.595], [7.988, 5.528, 24.733], [7.984, 7.03, 26.657], [2.069, 8.374, 26.667], [1.994, 9.9, 24.746], [7.925, 5.578, 28.607], [7.982, 7.021, 30.568], [1.992, 8.445, 30.553], [1.993, 9.899, 28.588], [4.005, 0.003, 24.73], [4.003, 1.486, 26.66], [6.05, 2.872, 26.662], [5.991, 4.25, 24.745], [3.993, 0.017, 28.607], [4.008, 1.478, 30.564], [5.987, 2.935, 30.559], [5.99, 4.243, 28.59], [3.999, 5.57, 24.789], [4.007, 7.014, 26.655], [5.928, 8.386, 26.659], [5.999, 9.9, 24.747], [4.06, 5.62, 28.543], [4.004, 7.019, 30.564], [5.999, 8.456, 30.562], [5.995, 9.9, 28.589]]}, "superlattice_after_relaxing": {"cell_A": [[7.99, 0.0, 0.0], [0.0, 11.3, 0.0], [0.0, 0.0, 31.526]], "symbols": ["Ge", "Ge", "Ge", "Ge", "Ge", "Ge", "Ge", "Ge", "Ge", "Ge", "Ge", "Ge", "Ge", "Ge", "Ge", "Ge", "Ge", "Ge", "Ge", "Ge", "Ge", "Ge", "Ge", "Ge", "Ge", "Ge", "Ge", "Ge", "Ge", "Ge", "Ge", "Ge", "Ge", "Ge", "Ge", "Ge", "Ge", "Ge", "Ge", "Ge", "Ge", "Ge", "Ge", "Ge", "Ge", "Ge", "Ge", "Ge", "Ge", "Ge", "Ge", "Ge", "Ge", "Ge", "Ge", "Ge", "Ge", "Ge", "Ge", "Ge", "Ge", "Ge", "Ge", "Ge", "Zn", "S", "Zn", "S", "Zn", "Se", "Zn", "Se", "Zn", "Se", "Zn", "Se", "Zn", "Se", "Zn", "Se", "Zn", "Se", "Zn", "S", "Zn", "Se", "Zn", "S", "Zn", "S", "Zn", "Se", "Zn", "Se", "Zn", "Se", "Zn", "S", "Zn", "S", "Zn", "Se", "Zn", "Se", "Zn", "Se", "Zn", "Se", "Zn", "Se", "Zn", "Se", "Zn", "Se", "Zn", "S", "Zn", "Se", "Zn", "S", "Zn", "S", "Zn", "Se", "Zn", "Se", "Zn", "Se"], "positions_A": [[7.993, 0.044, 1.103], [8.0, 1.595, 3.006], [2.006, 3.007, 3.034], [2.001, 4.294, 0.967], [7.999, 0.161, 5.001], [8.0, 1.579, 6.999], [2.008, 2.989, 7.029], [2.007, 4.399, 5.035], [8.0, 0.161, 8.994], [7.998, 1.561, 10.997], [2.006, 2.972, 11.023], [2.007, 4.396, 9.028], [7.996, 0.181, 13.014], [7.997, 1.486, 15.082], [2.002, 2.895, 14.93], [2.004, 4.418, 13.004], [7.993, 5.688, 1.138], [7.999, 7.251, 3.019], [2.003, 8.665, 3.028], [2.003, 9.946, 0.952], [7.999, 5.809, 5.0], [7.999, 7.22, 6.996], [2.007, 8.632, 7.023], [2.007, 10.05, 5.034], [8.0, 5.809, 8.988], [7.999, 7.23, 10.969], [2.006, 8.642, 11.013], [2.008, 10.05, 9.014], [7.998, 5.826, 12.955], [7.995, 7.074, 15.037], [1.999, 8.484, 14.893], [2.005, 10.063, 13.015], [4.001, 0.042, 1.126], [4.0, 1.594, 3.019], [5.999, 3.001, 3.014], [5.999, 4.296, 0.945], [4.004, 0.16, 5.007], [4.005, 1.579, 6.998], [6.002, 2.991, 7.022], [6.002, 4.397, 5.02], [4.005, 0.16, 8.985], [4.004, 1.562, 10.98], [6.001, 2.974, 11.026], [6.002, 4.397, 9.027], [4.003, 0.183, 12.988], [3.996, 1.485, 15.05], [5.995, 2.89, 14.945], [6.001, 4.417, 13.014], [4.0, 5.689, 1.116], [4.001, 7.252, 3.007], [6.001, 8.66, 3.036], [5.996, 9.947, 0.968], [4.004, 5.81, 4.995], [4.005, 7.221, 6.997], [6.003, 8.633, 7.025], [6.002, 10.049, 5.037], [4.005, 5.81, 8.996], [4.004, 7.229, 10.985], [6.002, 8.641, 11.011], [6.002, 10.051, 9.014], [4.002, 5.825, 12.979], [3.997, 7.079, 15.067], [5.998, 8.477, 14.884], [5.999, 10.061, 13.011], [7.984, 0.008, 16.967], [7.965, 1.331, 18.921], [1.921, 2.654, 18.816], [1.994, 4.131, 16.953], [7.977, -0.093, 20.779], [7.969, 1.323, 22.786], [1.993, 2.73, 22.81], [1.99, 4.102, 20.789], [7.986, 5.495, 16.845], [7.976, 6.865, 18.891], [2.065, 8.187, 18.899], [1.994, 9.782, 17.003], [7.913, 5.422, 20.835], [7.971, 6.869, 22.79], [1.979, 8.291, 22.753], [1.982, 9.748, 20.79], [3.996, -0.044, 16.88], [3.994, 1.332, 18.904], [6.038, 2.706, 18.891], [5.992, 4.132, 16.978], [3.981, -0.136, 20.84], [3.996, 1.326, 22.791], [5.977, 2.776, 22.763], [5.98, 4.091, 20.805], [3.997, 5.541, 16.923], [4.003, 6.851, 18.91], [5.92, 8.208, 18.877], [5.993, 9.787, 16.984], [4.052, 5.459, 20.784], [3.992, 6.87, 22.787], [5.988, 8.303, 22.755], [5.984, 9.75, 20.785], [7.972, -0.108, 24.777], [7.968, 1.329, 26.637], [1.922, 2.668, 26.566], [1.989, 4.101, 24.709], [7.981, -0.122, 28.492], [7.98, 1.341, 30.497], [1.998, 2.806, 30.62], [1.996, 4.099, 28.538], [7.976, 5.376, 24.724], [7.976, 6.872, 26.657], [2.062, 8.212, 26.628], [1.984, 9.744, 24.716], [7.92, 5.415, 28.609], [7.98, 6.961, 30.54], [1.994, 8.444, 30.617], [1.985, 9.74, 28.531], [3.992, -0.15, 24.727], [3.992, 1.333, 26.662], [6.039, 2.713, 26.614], [5.98, 4.097, 24.71], [3.985, -0.167, 28.592], [4.007, 1.344, 30.54], [5.994, 2.869, 30.543], [5.986, 4.092, 28.519], [3.988, 5.413, 24.77], [3.999, 6.855, 26.64], [5.918, 8.224, 26.622], [5.987, 9.745, 24.715], [4.057, 5.451, 28.526], [4.004, 6.962, 30.502], [5.994, 8.46, 30.629], [5.989, 9.741, 28.534]]}, "run_times": ["r²SCAN+rVV10 relaxation of a strained layer in VASP, 2 runs (4 to 32 atoms): 65 to 1,509 s each on 16 vCPUs (AMD EPYC, Intel Xeon).", "r²SCAN and HSE06 levels of a strained layer in VASP, 2 runs (4 to 32 atoms): 246 to 1,856 s each on 16 vCPUs (Intel Xeon).", "r²SCAN levels of a strained layer, without and with spin–orbit coupling, in VASP, 2 runs (4 to 32 atoms): 62 to 669 s each on 16 vCPUs (Intel Xeon).", "r²SCAN relaxation of the superlattice in VASP (128 atoms): 3,119 s on 60 vCPUs (Intel Xeon)."]}